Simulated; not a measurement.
{"formula": "AcI2Br", "space_group": "Cmcm", "property": "spin–orbit splittings at the band edges", "method": {"name": "r²SCAN with spin–orbit coupling", "program": "dft", "known_error": "In our tests on 11 semiconductors with no atom heavier than tellurium, r²SCAN's split-off energies were typically 5% under the measured ones (in Carrier and Wei, arXiv:cond-mat/0403409), while its gaps are usually too narrow, and its spin splittings have had only one test against measurement (Sakano et al., arXiv:1205.3005)."}, "notes": ["The bands, and so the gap, were made self-consistent with spin–orbit coupling, with no atom moved.", "The crystal has an inversion, which with time reversal keeps every level twofold, so no band's spins are split.", "Coordinates of k are in the reciprocal axes of the conventional cell.", "The remaining notes are on the crystal's structure and ground state.", "The gap of a halide in r²SCAN+rVV10 is typically 25 to 35% too narrow, by our tests.", "With spin–orbit coupling a gap in r²SCAN+rVV10 is usually too narrow, so it needn't be nearer the real one than the gap without."], "values": {"r²SCAN_gap_without_the_coupling_eV": 3.2, "r²SCAN_gap_with_the_coupling_eV": 2.96, "valence_top_at": "Γ", "conduction_bottom_at": "zone-boundary point k = (0, 1, 0)", "valence_spin_splitting_meV": 0, "valence_spin_splitting_coefficient_α_eV_Å": 0, "conduction_spin_splitting_meV": 0, "conduction_spin_splitting_coefficient_α_eV_Å": 0}, "structure": {"cell": {"a": 4.514, "b": 13.754, "c": 10.162}, "sites": [["Ac", "4c", 0, 0.2393, 0.25], ["I", "8f", 0, 0.1373, 0.5629], ["Br", "4c", 0, 0.5892, 0.25]], "relaxed_in": "r²SCAN+rVV10", "starting_structure": "a calculated one from the Alexandria database"}, "ground_state": {"method": "r²SCAN+rVV10", "program": "dft", "energy_above_hull_meV_per_atom": 24, "magnetic_order": "none"}, "notes_on_the_results": {"notes": ["Without the coupling, the valence edge at Γ has three levels within 201 meV. With it, the second pair of levels there lies 281 meV lower than the first, and the third 315 meV lower. The closest fit to one threefold level has a split-off energy of 89 meV. That doesn't count as a value, since the fit misses one of the levels by 59 meV.", "Without the coupling, the conduction edge isn't a threefold level that lies clear of the other bands, so it gets no split-off energy."]}, "run_times": {"this_property": ["r²SCAN single point, 2 runs (8 atoms): 16 s (45 k-points) and 34 s (144 k-points) on 4 vCPUs (Intel Xeon).", "r²SCAN single point with band energies, 2 runs (8 atoms, 45 k-points): 25 s (bands at 23 k-points) and 40 s (bands at 62 k-points) on 4 vCPUs (Intel Xeon).", "r²SCAN+SOC single point with band energies (8 atoms, 45 k-points, with a search for the band edges over many further k-points): 2.8 min on 16 vCPUs (AMD EPYC).", "Together these used 53 vCPU-minutes."]}}